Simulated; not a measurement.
{"formula": "BaYAgF6", "space_group": "P-31c", "property": "refractive index and optical absorption", "method": {"name": "r²SCAN by independent particles, moved to HSE06's gap, without excitons, local fields, phonons or spin–orbit coupling", "program": "dft", "known_error": "In our tests on 54 crystals with direct gaps over 1.2 eV, it missed the refractive index measured below the gap by 3% on average, while Abbe numbers were about a quarter too high, and absorption near the edge was often only half the measured."}, "notes": ["The onsets rest on HSE06's gap, which is too narrow in such halides, and leave out excitons, which lower a real edge and so take back part of that error. In our tests on five, that gap lay from 1.5 eV under the measured edge of absorption to 0.3 above it.", "The remaining notes are on the crystal's structure and ground state.", "r²SCAN puts Cu's and Ag's filled d levels too high, so such a compound's gap is typically 1 to 2 eV too narrow, and can close."], "caution": "Some of these results are doubtful; see the notes after them.", "structure": {"cell": {"a": 6.034, "c": 11.057}, "sites": [["Ag", "2c", "1/3", "2/3", 0.25], ["Ba", "2b", 0, 0, 0], ["Y", "2d", "2/3", "1/3", 0.25], ["F", "12i", 0.0359, 0.3664, 0.6393]], "relaxed_in": "r²SCAN", "starting_structure": "a calculated one from the Alexandria database"}, "values": {"refractive_index_at_long_wavelengths": 1.47, "electronic_permittivity": 2.16, "refractive_index_at_589_nm": 1.48, "refractive_index_at_589_nm_by_polarisation": {"across c": 1.48, "along c": 1.47}, "birefringence_at_long_wavelengths": 0.011, "birefringence_at_589_nm": 0.012, "abbe_number": 78, "onset_of_direct_absorption_at_1_per_μm_eV": 7.76, "onset_above_band_gap_eV": 2.6, "onset_of_direct_absorption_at_10_per_μm_eV": 8.0, "direct_absorption_at_589_nm_per_μm": 0, "efficiency_of_an_ideal_solar_cell_0.5_μm_thick_by_direct_absorption_percent": 0.0}, "ground_state": {"method": "r²SCAN", "program": "dft", "energy_above_hull_meV_per_atom": 131, "magnetic_order": "none"}, "notes_on_the_results": {"notes": ["Every transition is moved up by 1.52 eV, which makes the least direct gap 5.16 eV, as in HSE06. That is also its band gap.", "The transition across r²SCAN's least direct gap, at Γ, is forbidden or nearly so: its Kane energy 2|p|²/m is under 0.01 eV. The first transition at that point whose mean Kane energy is 1 eV or more lies 2.88 eV higher.", "Direct absorption that is under 1 per μm, but can still matter in a thick piece, begins at the least direct gap of 5.16 eV.", "Some polarisation reaches 1 per μm at 6.60 eV, but from 6.66 to 7.67 eV none does, and only at 7.82 eV do they all. By axis, it is first reached at 6.60 eV across c and 7.82 eV along c. In between, the strongest absorption falls back to 0.02 per μm, at 7.54 eV.", "Up to 12 eV, the mean ε₂, smoothed, has peaks of 1.5 at 9.4 eV and 2.6 at 11.5 eV.", "Spin–orbit coupling, which is left out, narrows the band gap by 0.08 eV, and may move the onsets by as much.", "A weaker band lies below the main absorption, and the onset at 1 per μm may be either's."]}, "run_times": {"this_property": ["HSE06 single point with band energies (18 atoms, 18 k-points, bands at 2 k-points): 21 s on 16 vCPUs (AMD EPYC).", "r²SCAN single point with independent-particle optics, 2 runs (18 atoms, 75 k-points): 23 s (1 k-point for the optics, 57 empty bands) and 12 min (88 empty bands) on 4 vCPUs (AMD EPYC).", "Together these used 56 vCPU-minutes."]}}